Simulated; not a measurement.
{"subject": "A step of wet etching: the Si–Ge bond of SiH(GeH₃)₂–GeH₃, attacked in water by HF with H₃O⁺, with 3 further water molecules", "context": "The cluster is a free molecule that stands for one site of SiGe, with no lattice to hold it. The etchant is met in acidified HF. Clusters and etchants are crossed systematically, so this needn't be a workable etch, and one step's rate isn't a film's etch rate.", "cluster_smiles": "[GeH3][SiH:1]([GeH3])[GeH3:2]", "etchant_smiles": "[FH:3].[OH3+]", "numbered_atoms": "1 is the centre, 2 leaves it, and 3 or an atom like it attacks. Protons on N, O, S and halogens are free to move, so the names are of the starting forms.", "total_charge": 1, "method": {"search": "A learned potential (OrbMol-v2), with a correction for the solvent that we fitted to DFT, searched at random for the complexes, intermediates and saddles, with protons passing directly or by way of the other molecules. It kept only paths on which the named etchant breaks the named bond, though a water may bind the centre too, and which leave the cluster's other bonds whole. So an attack by another of the molecules, on another bond or on a capping group may be faster. Most of that search ran on a quicker network that we taught to copy the potential, which then refined the lowest. All structures are closed shells, so no path by way of radicals, or of the solid's own electrons and holes, was searched.", "structures_and_vibrations": "B3LYP-D4 in PySCF, in a C-PCM continuum of water with SMD's radii (but at least 2 Å for metals), then converged the lowest candidates, followed each saddle downhill to both its ends by relaxations in short steps, and gave the vibrations, by differences of its forces. Its basis is def2-SVP on H to F, and def2-TZVP on heavier atoms without the main groups' f functions, with diffuse functions on N, chalcogens and halogens. Every structure, vibration and energy here is from DFT or beyond. ", "energies": "Final energies are single points by PySCF, in the def2-TZVPD basis with density fitting, in SMD's continuum of water at 25 °C, with SMD18's radii for Br and I and at least 2 Å for each metal. Elements past Kr have def2's scalar-relativistic core potentials, and there is no other relativity, no spin–orbit coupling and no counterpoise correction. The second continuum is C-PCM, with 1.2 times the van der Waals radii (1.32 Å for H, and at least 2.4 Å for metals) and no surface tensions. The values in a vacuum are on the same structures. There most ions with two or more negative charges don't bind their last electrons, which only the basis holds in. CCSD(T) is a composite estimate of its basis limit in a vacuum, with ωB97M-V's solvation energy added: Hartree–Fock in quadruple zeta, MP2's correlation extrapolated from triple and quadruple zeta (both by PySCF), and Psi4's DLPNO-CCSD(T) less its local MP2 in triple zeta, with its normal cut-offs, but for a tight one on pairs and looser ones on triples. The bases are jun-cc-pV(n+d)Z for H, B to F and Al to Cl, cc-pwCVnZ for the d block, and aug-cc-pwCVnZ less its highest diffuse shell for the heavier p block, with core potentials from Cu on. The d block's outer cores and the heavier p block's d shells are correlated, and other cores are frozen. On 14 small reactions of ours, the local approximation was 0.014 eV (0.6% of their mean size) from canonical CCSD(T) on average, and at most 0.04 eV (3%), and bound every complex a little too weakly.", "charges_and_bond_orders": "Charges, Wiberg's bond orders (both in intrinsic atomic orbitals) and frontier levels are ωB97M-V's in SMD. Atoms are numbered by their lines in that point's own structure, and angles are in degrees.", "free_energies": "A free energy adds to each method's energy the zero-point and thermal terms of a rigid rotor and harmonic oscillator, with Grimme's free-rotor entropy for soft modes, at 1 mol/L. Each state is the lowest arrangement that was found for it, with no symmetry number or entropy of conformers, so values are for one bond. Changes of conformer and of hydrogen bonds, the moves of protons away from an intermediate's centre or within the reactants' and products' complexes, and a metal's uptake of water are all taken to be fast.", "barriers_and_rates": "The barrier is the largest rise in free energy along the path, from the separate reactants, their complex, or any intermediate that is reached before that rise's top. B3LYP-D4, with estimated thermal terms, judges which minima off the path are so reached. But where such a minimum seemed deep enough to raise the barrier, and its way in lay within about 30 kJ/mol of that top, ωB97M-V at 25 °C settles it for all methods. Every method's barrier is along the path that is lowest by ωB97M-V, which needn't be its own lowest. Rates are Eyring's, with no tunnelling or recrossing. The continuum is that of pure water at 25 °C at every temperature, which is a rough stand-in for a hot or concentrated bath, and its own entropy is counted in the energy. Bringing molecules together costs a gas's entropy here, so a barrier from the separate reactants probably grows too fast with temperature, by roughly 15 kJ/mol in 100 K, and these rates give no reliable activation energy."}, "known_errors": "These calculations missed their check against measurements, in every method. On 31 measured rates of molecules in water, ωB97M-V's barriers are 13 kJ/mol (17%) off on average, which is over a hundredfold in rate. It orders 49 of 53 clearly different pairs of molecules' rates rightly, but its differences are about as far off as the measured ones are large. Against 19 etch rates of Si, Ge and their compounds, each taken as one site's barrier, it's 27 kJ/mol (30%) off, and orders only 16 of 21 clear pairs rightly, so it doesn't predict selectivities. Its 22 activation energies are 30 kJ/mol (51%) too low on average. No molecule tested an oxidation, fluoride's attack on Si, or any bond of Si or Ge but Si–O, and nothing tested HfO₂, ZrO₂, a low-k film or any III–V compound but AlN. For bonds of Ge, ωB97M-V rightly makes SiGe slower than Si in TMAH, but with a barrier 40 kJ/mol (46%) too high. That of Ge in H₂O₂ is 57 (83%) too high, which wrongly makes it slower than Si there, though it really etches far faster. In our own tests, three new searches in place of the one, with an earlier and less thorough way of following them up, moved 102 barriers by 4 kJ/mol (6%) on average, 13 of them by over 10, and by at most 26. Converging and vibrating the structures again in a triple-zeta basis on every atom moved 21 smaller cases' barriers by 1.2 kJ/mol (1.4%) on average, and by at most 4. The forces leave out the grid's response. Adding it, on a finer grid, moved 34 structures' free energies by 0.3 kJ/mol on average (0.4% of a typical barrier), and by at most 3.", "separate_reactants": {"about": "The zero of every level is the cluster alone at 1 mol/L, and the etchant together with its waters at 1 mol/L, each in the continuum. That leaves out the coming together of HF and H₃O⁺ from a dilute bath, whose free energy is +21 kJ/mol by ωB97M-V at 1 mol/L, from three waters round each.", "cluster": {"centre": "Si2", "centre's_charge": 0.14, "centre's_neighbours": [{"atoms": "Si2–Ge4", "group": "GeH₃, which leaves", "length_ang": 2.39, "bond_order": 0.99, "charge": 0.24}, {"atoms": "Si2–Ge1", "group": "GeH₃", "length_ang": 2.39, "bond_order": 0.99, "charge": 0.24, "angle_from_the_leaving_atom": 110}, {"atoms": "Si2–Ge3", "group": "GeH₃", "length_ang": 2.391, "bond_order": 0.99, "charge": 0.24, "angle_from_the_leaving_atom": 110}, {"atoms": "Si2–H8", "group": "H", "length_ang": 1.49, "bond_order": 0.96, "charge": -0.1, "angle_from_the_leaving_atom": 109}], "highest_filled_eV": -9.488, "lowest_empty_eV": 1.269}, "etchant_with_its_waters": {"molecules": "HF + H₃O⁺ + 3 H₂O", "highest_filled_eV": -12.274, "imaginary_modes_counted_as_real_per_cm": ["30i"]}}, "mechanism": "direct: no adduct of the new group was found to lie on the path", "lowest_path_found": [{"point": "the reactants' complex", "molecules": "Ge₃SiH₁₀ + HF + H₃O⁺ + 3 H₂O", "free_energy_at_25_C_kJ_per_mol": {"ωB97M-V": 31.9, "PBE0-D3(BJ)": 28.5, "r²SCAN-D4": 32.6, "LC-ωPBE-D3(BJ)": 29.3, "ωB97M-V in C-PCM": 50.6}, "energy_without_thermal_terms_by_ωB97M-V_kJ_per_mol": -26.2, "centre": "Si2", "centre's_charge": 0.13, "centre's_neighbours": [{"atoms": "Si2–Ge4", "group": "GeH₃, which leaves", "length_ang": 2.39, "bond_order": 0.99, "charge": 0.25}, {"atoms": "Si2–Ge1", "group": "GeH₃", "length_ang": 2.39, "bond_order": 0.99, "charge": 0.25, "angle_from_the_leaving_atom": 111}, {"atoms": "Si2–Ge3", "group": "GeH₃", "length_ang": 2.39, "bond_order": 0.99, "charge": 0.24, "angle_from_the_leaving_atom": 110}, {"atoms": "Si2–H13", "group": "H", "length_ang": 1.485, "bond_order": 0.95, "charge": -0.11, "angle_from_the_leaving_atom": 108}]}, {"point": "saddle 1", "what": "Between the two ends of its descents, Si2–F5 forms, Si2–Ge4 breaks, H20 moves from F5 to O9, H24 moves from O7 to Ge4 and H28 moves from O9 to O8.", "unstable_mode_per_cm": "41i", "that_mode_mostly_changes": ["Si2–Ge4", "Ge4–H24"], "free_energy_at_25_C_kJ_per_mol": {"ωB97M-V": 133.3, "PBE0-D3(BJ)": 143.7, "r²SCAN-D4": 138.6, "LC-ωPBE-D3(BJ)": 151.6, "ωB97M-V in C-PCM": 167.8}, "energy_without_thermal_terms_by_ωB97M-V_kJ_per_mol": 70.0, "centre": "Si2", "centre's_charge": 0.71, "centre's_neighbours": [{"atoms": "Si2–Ge4", "group": "GeH₃, which leaves", "length_ang": 3.262, "bond_order": 0.16, "charge": -0.27}, {"atoms": "Si2–Ge1", "group": "GeH₃", "length_ang": 2.396, "bond_order": 0.97, "charge": 0.21, "angle_from_the_leaving_atom": 84}, {"atoms": "Si2–Ge3", "group": "GeH₃", "length_ang": 2.396, "bond_order": 0.97, "charge": 0.21, "angle_from_the_leaving_atom": 86}, {"atoms": "Si2–F5", "group": "F", "length_ang": 1.694, "bond_order": 0.52, "charge": -0.59, "hydrogen_bonds_accepted": 1, "angle_from_the_leaving_atom": 165}, {"atoms": "Si2–H13", "group": "H", "length_ang": 1.482, "bond_order": 0.92, "charge": -0.13, "angle_from_the_leaving_atom": 65}], "other_changing_bonds": [{"atoms": "Ge4–H24", "length_ang": 2.119, "bond_order": 0.26}, {"atoms": "O7–H24", "length_ang": 1.071, "bond_order": 0.59}, {"atoms": "O8–H28", "length_ang": 1.073, "bond_order": 0.57}, {"atoms": "O9–H28", "length_ang": 1.407, "bond_order": 0.26}]}, {"point": "the products' complex", "molecules": "Ge₂SiH₇F + GeH₄ + H₃O⁺ + 3 H₂O", "free_energy_at_25_C_kJ_per_mol": {"ωB97M-V": -35.4, "PBE0-D3(BJ)": -13.3, "r²SCAN-D4": -19.3, "LC-ωPBE-D3(BJ)": -24.7, "ωB97M-V in C-PCM": -15.6}, "energy_without_thermal_terms_by_ωB97M-V_kJ_per_mol": -81.7, "centre": "Si2", "centre's_charge": 0.79, "centre's_neighbours": [{"atoms": "Si2–Ge4", "group": "GeH₄, which leaves", "length_ang": 4.872, "bond_order": 0, "charge": 0.39}, {"atoms": "Si2–Ge1", "group": "GeH₃", "length_ang": 2.392, "bond_order": 0.97, "charge": 0.22}, {"atoms": "Si2–Ge3", "group": "GeH₃", "length_ang": 2.397, "bond_order": 0.97, "charge": 0.21}, {"atoms": "Si2–F5", "group": "F", "length_ang": 1.657, "bond_order": 0.58, "charge": -0.57, "hydrogen_bonds_accepted": 1}, {"atoms": "Si2–H13", "group": "H", "length_ang": 1.486, "bond_order": 0.93, "charge": -0.14}], "imaginary_modes_counted_as_real_per_cm": ["29i"]}], "barrier": {"at_25_C_kJ_per_mol": {"ωB97M-V": 133.3, "PBE0-D3(BJ)": 143.7, "r²SCAN-D4": 138.6, "LC-ωPBE-D3(BJ)": 151.6, "ωB97M-V in C-PCM": 167.8}, "range_over_the_methods_kJ_per_mol": 34.5, "that_range_as_percent_of_ωB97M-V's_barrier": 26, "by_ωB97M-V_it_runs": "from the separate reactants to saddle 1", "its_parts_by_ωB97M-V_kJ_per_mol": {"energy_in_a_vacuum": 167.1, "the_continuum": -97.1, "zero_point_energy": 7.8, "thermal_enthalpy": 0.9, "minus_T_times_entropy": 54.6}, "the_same_rise_by_the_structures'_B3LYP-D4_kJ_per_mol": 152.6}, "rates": [{"celsius": 25, "barrier_by_ωB97M-V_kJ_per_mol": 133.3, "log10_of_the_rate_per_second_with_1_mol_per_L_of_etchant_with_its_parts_together": {"ωB97M-V": -10.6, "PBE0-D3(BJ)": -12.4, "r²SCAN-D4": -11.5, "LC-ωPBE-D3(BJ)": -13.8, "ωB97M-V in C-PCM": -16.6}}, {"celsius": 80, "barrier_by_ωB97M-V_kJ_per_mol": 143.5, "log10_of_the_rate_per_second_with_1_mol_per_L_of_etchant_with_its_parts_together": {"ωB97M-V": -8.4, "PBE0-D3(BJ)": -9.9, "r²SCAN-D4": -9.1, "LC-ωPBE-D3(BJ)": -11.1, "ωB97M-V in C-PCM": -13.5}}], "net_reaction": {"about": "That bond's reaction with the neutral reagent, between separate molecules in the continuum with no explicit water, each at 1 mol/L but for water, which is pure. Against eight measured equilibria, ωB97M-V's net reactions are 28 kJ/mol (109%) too favourable for the four in which HF replaces a borate's OH, and 6 (47%) off on average for the rest. Against the NBS tables (Wagman et al., J. Phys. Chem. Ref. Data 11, Suppl. 2, 1982), ωB97M-V in SMD hydrates a lone HF 14 kJ/mol (43%) too weakly, and a water 4 kJ/mol (16%) too strongly, which by itself makes the side with HF too high.", "smiles": "F + [GeH3][SiH]([GeH3])[GeH3] >> F[SiH]([GeH3])[GeH3] + [GeH4]", "free_energy_at_25_C_kJ_per_mol": {"ωB97M-V": -82.4, "PBE0-D3(BJ)": -62.7, "r²SCAN-D4": -78.5, "LC-ωPBE-D3(BJ)": -71.2, "CCSD(T)": -75.9, "ωB97M-V in C-PCM": -81.9}, "energy_without_thermal_terms_by_ωB97M-V_kJ_per_mol": -71.8}, "other_saddles_or_held_points": {"about": "These are the structures' own B3LYP-D4 energies, with no thermal terms, above the reactants' complex. None is on the paths above.", "list": [{"between": ["the products' complex", "an adduct"], "is_a_saddle": true, "energy_kJ_per_mol": 108.8, "changing_bonds_ang": ["Si–Ge 3.11"]}, {"between": ["an intermediate with the bond broken and a new group on the centre", "an adduct"], "is_a_saddle": true, "energy_kJ_per_mol": 109.6, "changing_bonds_ang": ["Si–Ge 3.17"]}, {"between": ["the products' complex", "an intermediate with the bond broken and a new group on the centre"], "is_a_saddle": true, "energy_kJ_per_mol": 112.5, "changing_bonds_ang": ["Ge–H 2.07", "O–H 1.08", "O–H 1.18", "O–H 1.24"]}]}, "starts_in_the_search": 7203, "series": ["Si–GeH₃, with H or GeH₃ on the centre, in which what changes is the number of GeH₃ groups on the centre", "SiH–GeH₃, with SiH₃ or GeH₃ on the centre, in which what changes is the number of GeH₃ groups on the centre", "MH with three M′H₃ groups, one of which leaves, in which what changes is the elements M and M′", "SiH(GeH₃)₂–GeH₃ with each etchant"], "structures_ang": {"the separate cluster": ["Ge -1.909 -0.690 0.993", "Si -0.333 0.466 -0.381", "Ge 1.278 1.575 0.994", "Ge 0.770 -1.084 -1.828", "H -2.629 0.277 1.957", "H -1.181 -1.755 1.840", "H -2.979 -1.405 0.141", "H -1.051 1.481 -1.202", "H 0.602 2.580 1.951", "H 2.040 0.540 1.848", "H 2.310 2.343 0.141", "H 1.814 -0.373 -2.716", "H 1.503 -2.151 -0.988", "H -0.236 -1.806 -2.750"], "the reactants' complex": ["Ge -0.561 -1.441 3.138", "Si -0.316 -1.172 0.776", "Ge -2.467 -0.972 -0.245", "Ge 0.886 -3.008 -0.169", "F 2.955 1.605 -0.287", "O 1.319 2.711 1.022", "O -0.322 1.188 -2.561", "O 1.944 0.327 -2.255", "O -1.002 2.606 -0.352", "H -1.349 -2.729 3.455", "H 0.816 -1.538 3.830", "H -1.324 -0.248 3.753", "H 0.456 0.070 0.518", "H -3.160 0.340 0.186", "H -2.365 -0.969 -1.787", "H -3.373 -2.151 0.166", "H 1.223 -2.731 -1.652", "H 0.050 -4.303 -0.106", "H 2.214 -3.254 0.580", "H 2.356 0.795 -1.463", "H 0.439 2.674 0.555", "H 1.193 2.242 1.863", "H 2.211 2.092 0.313", "H -0.604 1.702 -1.757", "H -0.961 0.460 -2.648", "H 0.901 0.694 -2.379", "H 1.916 -0.627 -2.053", "H -1.721 2.151 0.121", "H -1.354 3.487 -0.561"], "saddle 1": ["Ge -1.897 0.111 1.228", "Si 0.132 -1.164 1.267", "Ge 1.978 -0.899 -0.237", "Ge 1.344 1.405 2.871", "F -0.454 -2.689 0.818", "O -0.824 1.520 -1.851", "O 0.744 2.537 -0.011", "O -0.612 -0.885 -2.875", "O -1.706 -2.730 -1.633", "H -1.733 1.588 0.850", "H -2.531 0.038 2.634", "H -2.883 -0.540 0.231", "H 0.592 -1.437 2.649", "H 3.291 -0.755 0.556", "H 2.077 -2.181 -1.100", "H 1.846 0.296 -1.192", "H 1.837 2.848 3.307", "H 2.581 0.574 3.387", "H 0.350 1.136 4.067", "H -1.287 -2.866 -0.758", "H 1.631 2.581 -0.418", "H -0.698 2.100 -2.622", "H -1.742 1.677 -1.567", "H 0.854 1.964 0.887", "H 0.130 2.076 -0.681", "H -0.702 0.014 -2.415", "H 0.339 -1.077 -2.966", "H -1.068 -1.675 -2.310", "H -1.591 -3.565 -2.117"], "the products' complex": ["Ge -2.695 -2.051 -0.733", "Si -0.390 -2.416 -0.209", "Ge 1.180 -1.676 -1.862", "Ge -1.830 1.182 2.742", "F -0.052 -1.619 1.204", "O -0.909 1.538 -1.039", "O 1.361 2.055 0.060", "O 3.248 1.711 -1.668", "O 1.770 0.373 1.944", "H -3.070 -2.980 -1.906", "H -2.951 -0.593 -1.153", "H -3.580 -2.391 0.481", "H -0.150 -3.846 0.117", "H 1.431 -2.826 -2.858", "H 0.652 -0.460 -2.645", "H 2.513 -1.293 -1.189", "H -1.018 0.237 3.644", "H -3.024 1.747 3.533", "H -2.351 0.405 1.521", "H 3.225 0.795 -1.993", "H -0.779 0.908 -1.766", "H 1.524 1.388 0.827", "H -1.515 1.085 -0.428", "H -0.935 2.341 2.269", "H 2.092 1.921 -0.640", "H 3.143 2.262 -2.461", "H 0.459 1.833 -0.368", "H 1.160 -0.371 1.779", "H 1.490 0.741 2.798"]}, "run_times": ["search by a learned potential (OrbMol-v2) plus a model of solvation (29 atoms): 780 s on 32 vCPUs (AMD EPYC).", "convergence of saddles, with the descents to their ends, by B3LYP-D4 in C-PCM water, in PySCF, 5 runs (29 atoms): 1,188 to 5,314 s each on 16 vCPUs (AMD EPYC, Intel Xeon).", "relaxation of the lowest candidates by B3LYP-D4 in C-PCM water, in PySCF, 3 runs (29 atoms): 780 to 1,128 s each on 16 vCPUs (AMD EPYC, Intel Xeon).", "vibrations by B3LYP-D4 in C-PCM water, in PySCF, 3 runs (29 atoms): 564 to 971 s each on 32 vCPUs (AMD EPYC, Intel Xeon).", "search by a learned potential (OrbMol-v2) plus a model of solvation, 3 runs (11 to 15 atoms): 18 to 392 s each on 16 vCPUs (AMD EPYC, Intel Xeon).", "relaxation of the lowest candidates by B3LYP-D4 in C-PCM water, in PySCF, 5 runs (2 to 15 atoms): 12 to 165 s each on 4 vCPUs (AMD EPYC, Intel Xeon).", "vibrations by B3LYP-D4 in C-PCM water, in PySCF (14 atoms): 179 s on 16 vCPUs (AMD EPYC).", "vibrations by B3LYP-D4 in C-PCM water, in PySCF, 4 runs (2 to 15 atoms): 7 to 311 s each on 4 vCPUs (AMD EPYC).", "search by a learned potential (OrbMol-v2) plus a model of solvation, 2 runs (2 to 5 atoms): 11 to 15 s each on 4 vCPUs (AMD EPYC).", "def2-TZVPD single points in PySCF, in four functionals in SMD water, and in ωB97M-V also in C-PCM and a vacuum, 3 runs (29 atoms): 526 to 767 s each on 8 vCPUs (AMD EPYC).", "def2-TZVPD single points in PySCF, in four functionals in SMD water, and in ωB97M-V also in C-PCM and a vacuum, 5 runs (2 to 15 atoms): 11 to 179 s each on 4 vCPUs (AMD EPYC)."]}